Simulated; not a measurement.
{"formula": "ZnS", "space_group": "P3m1", "property": "orbital make-up of the electronic states", "method": {"name": "r²SCAN, with Löwdin's projections of the states", "program": "our DFT code", "known_error": "In our tests on 61 crystals, our DFT code and VASP agreed within 0.05 eV on a centre and 1 point on a share nine times in ten, but another choice of orbitals often changes a share by 10 to 60% of itself, and typically moves a centre by 0.1 eV, or by 0.3 for an early metal's d and 0.7 for a metal's p."}, "notes": ["Our DFT code projects the states on free atoms' orbitals, made orthogonal by Löwdin's method, and our own script averages over energy, so counts and shares are approximate.", "A shell's centre is the mean energy of the middle 80% of its filled states, over all its element's atoms, and its marks are the means around their 10% and 90% points. Its count includes its share of the bonds, so a formally empty shell has one too.", "In our tests against measurement (in arXiv:1505.05245 and arXiv:2007.11150), r²SCAN put the d states of Zn and Cd 1.6 to 3.2 eV too high.", "Energies are from the valence-band top, and states are counted down to −17 eV. A shell may have gaps between its marks, so its centre is a mean and needn't be a level. Weight in a distant band can pull a mark far out, and the centre too.", "The shares of the highest filled and the lowest empty state are means over any states that are degenerate with them. Those within 0.3 eV can differ, since a flatter band nearby can outweigh that state.", "The remaining notes are on the crystal's structure and ground state.", "The gap in r²SCAN is typically 20 to 30% too narrow, by our tests."], "caution": "Some of these results are doubtful; see the notes after them.", "structure": {"cell": {"a": 3.81, "c": 80.954}, "sites": [["Zn", "1a", 0, 0, 0], ["Zn", "1a", 0, 0, 0.077], ["Zn", "1a", 0, 0, 0.1923], ["Zn", "1a", 0, 0, 0.2693], ["Zn", "1a", 0, 0, 0.3846], ["Zn", "1a", 0, 0, 0.5], ["Zn", "1a", 0, 0, 0.6154], ["Zn", "1a", 0, 0, 0.7308], ["Zn", "1a", 0, 0, 0.8462], ["Zn", "1b", "1/3", "2/3", 0.1154], ["Zn", "1b", "1/3", "2/3", 0.2308], ["Zn", "1b", "1/3", "2/3", 0.3462], ["Zn", "1b", "1/3", "2/3", 0.4615], ["Zn", "1b", "1/3", "2/3", 0.5385], ["Zn", "1b", "1/3", "2/3", 0.6923], ["Zn", "1b", "1/3", "2/3", 0.7693], ["Zn", "1b", "1/3", "2/3", 0.8846], ["Zn", "1b", "1/3", "2/3", 0.9616], ["Zn", "1c", "2/3", "1/3", 0.0385], ["Zn", "1c", "2/3", "1/3", 0.1539], ["Zn", "1c", "2/3", "1/3", 0.3077], ["Zn", "1c", "2/3", "1/3", 0.423], ["Zn", "1c", "2/3", "1/3", 0.5769], ["Zn", "1c", "2/3", "1/3", 0.6539], ["Zn", "1c", "2/3", "1/3", 0.8077], ["Zn", "1c", "2/3", "1/3", 0.9231], ["S", "1a", 0, 0, 0.0482], ["S", "1a", 0, 0, 0.1635], ["S", "1a", 0, 0, 0.2405], ["S", "1a", 0, 0, 0.3558], ["S", "1a", 0, 0, 0.4711], ["S", "1a", 0, 0, 0.5865], ["S", "1a", 0, 0, 0.7019], ["S", "1a", 0, 0, 0.8173], ["S", "1a", 0, 0, 0.9712], ["S", "1b", "1/3", "2/3", 0.0866], ["S", "1b", "1/3", "2/3", 0.2019], ["S", "1b", "1/3", "2/3", 0.3173], ["S", "1b", "1/3", "2/3", 0.4327], ["S", "1b", "1/3", "2/3", 0.5097], ["S", "1b", "1/3", "2/3", 0.6635], ["S", "1b", "1/3", "2/3", 0.7405], ["S", "1b", "1/3", "2/3", 0.8558], ["S", "1b", "1/3", "2/3", 0.9328], ["S", "1c", "2/3", "1/3", 0.0096], ["S", "1c", "2/3", "1/3", 0.125], ["S", "1c", "2/3", "1/3", 0.2789], ["S", "1c", "2/3", "1/3", 0.3942], ["S", "1c", "2/3", "1/3", 0.5481], ["S", "1c", "2/3", "1/3", 0.6251], ["S", "1c", "2/3", "1/3", 0.7789], ["S", "1c", "2/3", "1/3", 0.8942]], "relaxed_in": "r²SCAN", "starting_structure": "a calculated one from the Materials Project"}, "values": {"filled_shells": {"Zn 3d": {"electrons_per_atom": 10.0, "centre_eV": -6.13, "lower_mark_eV": -6.5, "upper_mark_eV": -5.2}, "S 3p": {"electrons_per_atom": 5.2, "centre_eV": -2.63, "lower_mark_eV": -5.8, "upper_mark_eV": -0.8}}, "shares_within_0.3_eV_of_the_valence_band_top_percent": {"S 3p": 88, "Zn 3d": 10, "the rest": 2}, "shares_within_0.3_eV_of_the_conduction_band_bottom_percent": {"S 3p": 5, "the rest": 95}, "shares_of_the_highest_filled_state_percent": {"S 3p": 89, "Zn 3d": 10, "the rest": 1}, "shares_of_the_lowest_empty_state_percent": {"the rest": 100}}, "ground_state": {"method": "r²SCAN", "program": "our DFT code", "energy_above_hull_meV_per_atom": 0, "magnetic_order": "none"}, "notes_on_the_results": {"notes": ["The rest of the states lies in shells that aren't named, such as most elements' outer s, or in no orbital, as between the atoms. At the conduction-band bottom it is so large that the named shells are a poor description. Most metals' empty p shells aren't projected on, so their neighbours' counts and shares take in part of that weight."]}, "run_times": {"this_property": ["Our DFT code, r²SCAN single point with density of states (52 atoms, 192 k-points, 867-point k-mesh for the density of states): 17 min on 16 vCPUs (Intel Xeon)."]}}